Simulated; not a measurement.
{"formula": "Na4CrTi3S8", "space_group": "R3m", "property": "effective masses", "method": {"name": "r²SCAN without spin–orbit coupling or phonons, as the bare bands' conductivity masses, averaged over each edge's carriers at 300 K", "program": "The DFT code and BoltzTraP2 26.3.1", "known_error": "We have no test on magnets or on bands as narrow as its holes', whose masses depend strongly on the functional, and whose real carriers often hop as small polarons."}, "notes": ["A carrier's mass is the harmonic mean over directions.", "The distance to the next band is the least at one k-point, among the states within 0.1 eV of the edge.", "A density-of-states mass is that of one band with both spins which would hold as many carriers.", "The moments are held in their order, which a real crystal may have lost at 300 K. Another order, even of nearly the same energy, can halve or double a heavy mass.", "The calculated cell is nearly 4 copies of a smaller one. That folds the bands, so the next band can be the same one, brought from another wavevector.", "The remaining notes are on the crystal's structure and ground state.", "r²SCAN can choose the wrong magnetic order, or give one to a crystal that really has none."], "caution": "Some of these results are doubtful; see the notes after them.", "values": {"electron_mass_mₑ": 0.88, "electron_masses_by_direction_mₑ": {"in the ab plane": 0.68, "along c": 2.3}, "electron_density_of_states_mass_mₑ": 1.3, "effective_density_of_conduction_states_at_300_K_per_cm3": 3.7e+19, "distance_to_the_next_conduction_band_of_its_spin_eV": 0.52, "distance_to_the_conduction_bottom_of_the_other_spin_eV": 0.13, "hole_mass_mₑ": 3.0, "hole_masses_by_direction_mₑ": {"in the ab plane": 2.5, "along c": 5.6}, "hole_density_of_states_mass_mₑ": 6.7, "effective_density_of_valence_states_at_300_K_per_cm3": 4.4e+20, "distance_to_the_next_valence_band_of_its_spin_eV": 0.0, "distance_to_the_valence_top_of_the_other_spin_eV": 1.27}, "structure": {"cell": {"a": 7.156, "c": 19.735}, "sites": [["Na", "3a", 0, 0, 0], ["Na", "9b", 0.1597, 0.8403, 0.3279], ["Cr", "3a", 0, 0, 0.4962], ["Ti", "9b", 0.154, 0.846, 0.8292], ["S", "3a", 0, 0, 0.2275], ["S", "3a", 0, 0, 0.7519], ["S", "9b", 0.1641, 0.8359, 0.5674], ["S", "9b", 0.1698, 0.8302, 0.095]], "relaxed_in": "r²SCAN", "starting_structure": "a calculated one from the Alexandria database"}, "ground_state": {"method": "r²SCAN", "program": "dft", "energy_above_hull_meV_per_atom": 12, "magnetic_order": "ferrimagnetic"}, "notes_on_the_results": {"notes": ["The gap of these bands, 0.18 eV, is well under HSE06's, 1.23, but HSE06 can overstate the gaps of such compounds, so either may be the nearer.", "The real crystal may be a metal, without these band edges.", "The remaining notes are on the crystal's structure and ground state.", "The crystal's relaxation began in space group R-3m with 16 atoms in the primitive cell, and didn't keep that symmetry.", "Against the structure on which the magnetic orders were first compared, the lowest one's relaxation shifts atoms by up to 0.16 Å.", "Calculated moments can open a gap as narrow as this crystal's in one that is really a metal, as r²SCAN's do in TaSe₂, though a real gap may also be wider."]}, "run_times": {"this_property": ["r²SCAN single point with band energies, 6 runs (16 atoms, 135 k-points, spin-polarised): from 27 s (bands at 1 k-point) to 1.8 min (bands at 289 k-points) on 16 vCPUs, summing to 6.2 min.", "BoltzTraP2, band interpolation and Boltzmann transport (16 atoms, 8 bands, 568 irreducible k-points): 8 s on 4 vCPUs (AMD EPYC).", "Together these used 1.7 vCPU-hours."]}}